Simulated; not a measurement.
{"property": "how strain changes a hop's barrier", "host": "fluorite-type CaF2", "formula": "CaF2", "defect": "Na on a site of Ca paired with a vacancy of Ca", "symbol": "Na_Ca–v_Ca", "method": "Plane-wave PAW DFT, in a supercell of 120 sites with one k-point away from Γ, Gaussian smearing of 0.01 eV and no symmetry, at 0 K and without vibrations, dispersion or spin–orbit coupling. The starts are the lowest form and the highest saddle of the lowest path for long-range travel that a search with elastic bands had found in r²SCAN, without strain and with an older build. That path keeps the vacancy within 5.5 Å of the guest. r²SCAN relaxed the atoms to 0.005 eV/Å without strain, and to 0.01 at each strain of the series. The saddle, to twice those forces, came from a minimum-mode search that tested its curvature and order once but not its ends, and was mostly followed by relaxations across that mode and our own Newton steps along it. HSE06 and PBEsol each moved the atoms again, without strain. Each method has its own lattice and elastic constants, and its cutoff's middle is 570 eV in r²SCAN, 510 eV in HSE06 and 510 eV in PBEsol. Each relaxed cell was searched for lower electronic states. A strained one starts from the unstrained structure and magnetic order, so another form may come lower under strain. Dipoles come from the stress less the perfect supercell's, averaged over the defect's own symmetry. Charged formation energies have Kumagai and Oba's correction, with r²SCAN's static permittivity and its slope in the strain. Their dipoles take the band edge's own slope, in place of the program's estimated offset. A barrier is a plain difference of energies.", "known_error": "This kind missed its check against measurements. The main methods missed five measured migration volumes, all small, by 93% of their mean size on average. Only one was in a host with a gap, germanium, where r²SCAN has the right sign but over twice the size. No saddle's anisotropy was checked. A migration volume can depend on the supercell's size, mostly in oxides and Ge. In r²SCAN a larger supercell changed 13 of 77 migration volumes by over 10% and 0.5 Å³, with a median of 19% among those. Ten of them were among the 32 in oxides, and two among the five in Ge.", "definitions": "Strain and stress are positive in tension. The conventional cell's a lies along x and its b in the plane of x and y, and tensors are listed as xx, yy, zz, yz, xz and xy. The elastic dipole is minus the formation energy's slope in the strain, with the atoms' chemical potentials fixed. The relaxation volume is that energy's slope in the pressure, where 1 Å³ is 6.24 meV/GPa. It's the crystal's change of volume at a fixed number of sites. An atom's listed neighbours are only its nearest, and may leave out bonds that are over about a tenth longer. So these volumes and the series leave out the new site that a vacancy's atom may take elsewhere, which its formation volume and enthalpy would include. A charged defect's values depend on where its electrons go, and have the Fermi level tied to the valence band's top unless they name the conduction band. Where a strain splits either edge, dipoles and slopes take its mean. The barrier is the saddle's energy over the lowest form's, which needn't lie beside it, and leaves out the defect's formation. The migration dipole is the saddle's less the mean over the lowest form's orientations, and a positive migration volume means that pressure raises the barrier. Under biaxial strain the crystal is a film on the named plane with a free face, and under uniaxial stress a bar along the named direction with free sides, both by linear elasticity. Slopes are for the printed orientation under each equivalent plane or direction. The series takes at each sign the one that lowers the energy most, as if the defect could turn, and does so for the form and the saddle separately, so it gives the easiest copy of this hop, which needn't be enough for long-range travel. The barrier's slopes hold only while a strain splits the lowest form's orientations by less than kT.", "notes": ["The guest and the vacancy have formal charges of one sign, so the pair may not stay together.", "At the charge -3: In the search this pair lay above its separated parts at every Fermi level, so it isn't bound, and would last only while they can't move.", "This charge needn't be the stable one at a given Fermi level.", "The series changes the barrier by more than the margin at which the search met another form and another path's top. No such rival was strained, so at the larger strains this needn't be the barrier to travel.", "In r²SCAN the correction for the charge's images gives +12 Å³ of the relaxation volume of the lowest form, which is less sure for that.", "In r²SCAN the correction for the charge's images gives +12 Å³ of the relaxation volume of the saddle, which is less sure for that."], "host_crystal": {"space_group": "Fm-3m", "a_b_c_Å": {"r²SCAN": [5.438, 5.438, 5.438], "HSE06": [5.468, 5.468, 5.468], "PBEsol": [5.42, 5.42, 5.42]}, "volume_per_atom_Å3": {"r²SCAN": 13.4, "HSE06": 13.62, "PBEsol": 13.27}, "bulk_modulus_GPa": {"r²SCAN": 89, "HSE06": 83, "PBEsol": 86}, "elastic_constants_in_r²SCAN_GPa": {"C11": 172, "C12": 48, "C44": 35}, "band_gap_eV": {"r²SCAN": 8.03, "HSE06": 9.34, "PBEsol": 7.24}, "gap_under_pressure_meV_per_GPa": {"r²SCAN": 67.1, "HSE06": 76.0, "PBEsol": 67.5}}, "lowest_form": {"charge": -3, "net_spin_μB": 0, "structure_in_r²SCAN": {"point_group_within_0.1_Å": "4mm", "in_words": "One Na has 8 F at 2.37 to 2.47 Å, and lies on a site of Ca, which in the perfect crystal has 8 neighbours at a mean 2.35 Å. A site of Ca, which in the perfect crystal has 8 neighbours at a mean 2.35 Å, is empty, with 8 F at 2.55 to 2.62 Å from its middle.", "nearest_atoms_Å": ["Na 0.00 0.00 -2.72", "F 1.39 1.39 -1.39", "F 1.39 -1.39 -1.39", "F -1.40 1.40 -1.36", "F -1.39 -1.38 -1.36", "F -1.39 -1.41 -4.11", "F -1.41 1.42 -4.11", "F 1.41 1.41 -4.16", "F 1.42 -1.40 -4.16", "F -1.48 -1.48 1.27", "F -1.49 1.49 1.27", "F 1.49 1.48 1.24", "F 1.49 1.50 4.21", "F 1.50 -1.50 1.25", "F 1.50 -1.51 4.21", "F -1.50 -1.50 4.24", "F -1.52 1.50 4.24"]}, "Bader_charges_and_volumes_in_r²SCAN": "Na +0.91 e and 8.0 Å³; the perfect host's Ca +1.69 e and 11.3 Å³; the perfect host's F -0.85 e and 14.4 Å³", "elastic_dipole_eV": {"r²SCAN": [13.4, 13.4, 13.3, 0.0, 0.0, 0.0], "HSE06": [14.3, 14.3, 14.1, 0.0, 0.0, 0.0], "PBEsol": [13.6, 13.6, 13.5, 0.0, 0.0, 0.0]}, "relaxation_volume_Å3": {"r²SCAN": 24.0, "HSE06": 27.3, "PBEsol": 25.1}, "relaxation_volume_with_the_Fermi_level_at_the_conduction_band_Å3": {"r²SCAN": -8.3, "HSE06": -9.2, "PBEsol": -7.3}}, "saddle": {"charge": -3, "net_spin_μB": 0, "structure_in_r²SCAN": {"point_group_within_0.1_Å": "1", "in_words": "One Na has 7 F at 2.26 to 2.53 Å and 1 Ca at 3.11 Å, and lies 0.29 Å from a site of Ca, which in the perfect crystal has 8 neighbours at a mean 2.35 Å. One Ca lies between the sites, with 4 F at 2.04 to 2.31 Å. A site of Ca, which in the perfect crystal has 8 neighbours at a mean 2.35 Å, is empty, with 8 F at 2.43 to 2.76 Å from its middle. A site of Ca, which in the perfect crystal has 8 neighbours at a mean 2.35 Å, is empty, with 8 F at 2.48 to 2.67 Å from its middle. The host's other largest moves are F by 0.52 Å, F by 0.35 Å, F by 0.32 Å and F by 0.31 Å.", "nearest_atoms_Å": ["Na -0.75 -2.22 0.98", "Ca -0.40 0.64 -0.17", "F 0.68 -1.08 -0.37", "F 0.61 2.49 -0.34", "F -2.23 -0.59 -0.26", "F 0.63 -3.39 2.35", "F -2.20 -3.33 2.36", "F -2.18 -3.34 -0.45", "F -2.13 2.16 -0.27", "F 0.33 -0.58 2.28", "F 0.68 -3.57 -0.50", "F -2.23 -0.67 -3.17", "F 0.67 2.23 -3.17", "F 0.69 -0.67 -3.17", "F -2.27 2.25 -3.19", "F 3.39 2.26 2.42", "F 3.41 -0.69 2.40", "F 0.36 2.26 2.36", "F 3.44 2.25 -0.56", "F 3.48 -0.75 -0.59"]}, "Bader_charges_and_volumes_in_r²SCAN": "Na +0.90 e and 7.8 Å³; Ca +1.68 e and 13.5 Å³", "elastic_dipole_eV": {"r²SCAN": [18.7, 24.3, 13.8, 1.7, -4.0, -0.9], "HSE06": [19.7, 24.9, 15.1, 1.7, -3.9, -1.0], "PBEsol": [18.9, 24.1, 14.4, 1.6, -3.7, -0.9]}, "relaxation_volume_Å3": {"r²SCAN": 33.9, "HSE06": 38.2, "PBEsol": 35.5}, "relaxation_volume_with_the_Fermi_level_at_the_conduction_band_Å3": {"r²SCAN": 1.7, "HSE06": 1.7, "PBEsol": 3.0}}, "hop": {"largest_moves_between_its_ends": "Ca by (0.5, -0.1, 2.1) Å", "barrier_eV": {"r²SCAN": 2.01, "HSE06": 1.87, "PBEsol": 1.87}, "migration_dipole_eV": {"r²SCAN": [5.4, 11.0, 0.5, 1.7, -4.0, -0.9], "HSE06": [5.5, 10.7, 1.0, 1.7, -3.9, -1.0], "PBEsol": [5.4, 10.6, 0.9, 1.6, -3.7, -0.9]}, "migration_volume_Å3": {"r²SCAN": 10.1, "HSE06": 11.0, "PBEsol": 10.5}, "slopes_of_the_barrier": {"meV_per_%_of_biaxial_strain": {"(0 0 1)": {"r²SCAN": -161, "HSE06": -157, "PBEsol": -155}, "(0 1 0)": {"r²SCAN": 3, "HSE06": -9, "PBEsol": -4}, "(1 0 0)": {"r²SCAN": -85, "HSE06": -88, "PBEsol": -85}}, "meV_per_%_of_strain_under_uniaxial_stress": {"[1 1 0]": {"r²SCAN": -30, "HSE06": -26, "PBEsol": -27}, "[1 -1 0]": {"r²SCAN": -56, "HSE06": -56, "PBEsol": -53}, "[1 0 -1]": {"r²SCAN": -57, "HSE06": -60, "PBEsol": -56}, "[0 1 1]": {"r²SCAN": -47, "HSE06": -49, "PBEsol": -45}, "[1 0 1]": {"r²SCAN": 59, "HSE06": 56, "PBEsol": 54}, "[0 1 -1]": {"r²SCAN": 3, "HSE06": 3, "PBEsol": 1}}}, "classical_rates_with_an_assumed_prefactor_of_1e13_per_s": {"at_400_°C": {"log10_of_hops_per_s": {"r²SCAN": -2.0, "HSE06": -1.0, "PBEsol": -1.0}, "factor_at_1_GPa_of_pressure": {"r²SCAN": 0.34, "HSE06": 0.31, "PBEsol": 0.32}, "range_of_the_methods_in_decades": 1.0}}}, "agreement_of_the_methods": "Each of the defect's volumes and slopes has 3 methods. Of the 13 that aren't close to zero, they differ on the sign of 1 (the biaxial slope for the barrier on (0 1 0)), and their range is a median 9% of the largest size.", "series_in_r²SCAN": {"hydrostatic_pressure": {"volume_change_%": [-1.5, 0.0, 1.5], "pressure_GPa": [1.39, 0.0, -1.29], "lowest_form": {"mean_distance_from_Na_to_its_8_nearest_F_Å": [2.395, 2.413, 2.431], "mean_distance_from_an_empty_site_of_Ca_to_its_neighbours_Å": [2.555, 2.584, 2.613]}, "saddle": {"mean_distance_from_Na_to_its_7_nearest_F_Å": [2.341, 2.355, 2.369], "mean_distance_from_an_empty_site_of_Ca_to_its_neighbours_less_any_that_has_left_its_site_Å": [2.529, 2.552, 2.575]}, "barrier_eV": [2.089, 2.005, 1.92]}, "biaxial_strain_on_(0 0 1)_unless_another_is_named": {"strain_%": [-2.0, -1.0, 0.0, 1.0, 2.0], "stress_GPa": [-4.1, -1.99, 0.0, 1.87, 3.64], "volume_change_per_unit_strain": 1.44, "lowest_form": {"plane": ["(0 1 0)", "(0 1 0)", null, "(0 0 1)", "(0 0 1)"], "mean_distance_from_Na_to_its_8_nearest_F_Å": [2.38, 2.396, 2.413, 2.43, 2.448], "mean_distance_from_an_empty_site_of_Ca_to_its_neighbours_Å": [2.529, 2.556, 2.584, 2.612, 2.64]}, "saddle": {"plane": ["(0 1 0)", "(0 1 0)", null, "(0 0 1)", "(0 0 1)"], "mean_distance_from_Na_to_its_7_nearest_F_Å": [2.329, 2.341, 2.355, 2.367, 2.38], "mean_distance_from_an_empty_site_of_Ca_to_its_neighbours_less_any_that_has_left_its_site_Å": [2.507, 2.529, 2.552, 2.573, 2.595]}, "barrier_eV": [1.977, 1.997, 2.005, 1.848, 1.694]}, "uniaxial_stress_along_[1 1 0]_unless_another_is_named": {"strain_%": [-1.0, 0.0, 1.0], "stress_GPa": [-1.04, 0.0, 1.02], "volume_change_per_unit_strain": 0.38, "lowest_form": {"mean_distance_from_Na_to_its_8_nearest_F_Å": [2.408, 2.413, 2.417], "mean_distance_from_an_empty_site_of_Ca_to_its_neighbours_Å": [2.577, 2.584, 2.591]}, "saddle": {"direction": ["[1 0 1]", null, "[1 0 -1]"], "mean_distance_from_Na_to_its_7_nearest_F_Å": [2.349, 2.355, 2.356], "mean_distance_from_an_empty_site_of_Ca_to_its_neighbours_less_any_that_has_left_its_site_Å": [2.546, 2.552, 2.558]}, "barrier_eV": [1.946, 2.005, 1.946]}}, "run_times": ["r²SCAN relaxation and search for lower states of the perfect supercell, in the DFT code (120 atoms): 142 s on 8 vCPUs (AMD EPYC).", "r²SCAN relaxation and search for lower states, in the DFT code (119 atoms): 146 s on 8 vCPUs (AMD EPYC 9755).", "r²SCAN relaxations and searches for lower states under strain of the perfect supercell, in the DFT code, 6 runs (120 atoms): 189 to 493 s each on 8 vCPUs (AMD EPYC, Intel Xeon).", "r²SCAN relaxations and searches for lower states under strain, in the DFT code (119 atoms): 1,176 s on 8 vCPUs (AMD EPYC 9755).", "r²SCAN saddle search and search for lower states, in the DFT code (119 atoms): 577 s on 8 vCPUs (AMD EPYC 9755).", "r²SCAN saddle searches and searches for lower states under strain, in the DFT code (119 atoms): 1,281 s on 8 vCPUs (AMD EPYC 9755).", "HSE06 relaxation and search for lower states of the perfect supercell, in the DFT code (120 atoms): 22 s on one H200.", "HSE06 relaxation and search for lower states, in the DFT code (119 atoms): 23 s on one H100.", "HSE06 saddle search and search for lower states, in the DFT code (119 atoms): 26 s on one H100.", "PBEsol relaxation and search for lower states of the perfect supercell, in the DFT code (120 atoms): 75 s on 8 vCPUs (AMD EPYC).", "PBEsol relaxation and search for lower states, in the DFT code (119 atoms): 115 s on 8 vCPUs (AMD EPYC 9755).", "PBEsol saddle search and search for lower states, in the DFT code (119 atoms): 106 s on 8 vCPUs (AMD EPYC 9755)."]}